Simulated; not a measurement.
{"formula": "K3Mn(AsO4)2", "space_group": "C2/m", "property": "band gap", "method": {"name": "HSE06, without phonons or spin–orbit coupling", "program": "dft", "known_error": "In our tests on 44 magnetic insulators of 3d metals, HSE06 missed the measured gap, mostly an edge of absorption, by 0.7 eV on average, and was usually too wide."}, "notes": ["Whether the gap is direct is judged in the zone of the magnetic cell, which is twice as large as the crystal's primitive cell and folds its bands.", "Excitations within a partly filled d shell can absorb light far below this gap.", "The remaining notes are on the crystal's structure and ground state.", "r²SCAN+U can choose the wrong magnetic order, or give one to a crystal that really has none.", "With a U, an order of the d orbitals can distort a crystal far more than it really does."], "structure": {"cell": {"a": 9.542, "b": 5.467, "c": 7.843, "beta": 91.16}, "sites": [["K", "2a", 0, 0, 0], ["K", "4i", 0.3036, 0, 0.7724], ["Mn", "2c", 0, 0, 0.5], ["As", "4i", 0.3548, 0, 0.3059], ["O", "4i", 0.225, 0, 0.4435], ["O", "4i", 0.296, 0, 0.1041], ["O", "8j", 0.0376, 0.247, 0.6762]], "relaxed_in": "r²SCAN+U (U = 1.7 eV on Mn)", "starting_structure": "a calculated one from the Alexandria database"}, "values": {"band_gap_eV": 2.99, "gap_type": "indirect, but nearly direct", "least_direct_gap_eV": 3.0, "sizes_of_the_largest_moments_within_atomic_spheres_μB": {"Mn": 3.42}}, "ground_state": {"method": "r²SCAN+U", "program": "dft", "energy_above_hull_meV_per_atom": 15, "band_gap_eV": 1.52, "magnetic_order": "antiferromagnetic"}, "notes_on_the_results": {"notes": ["The remaining notes are on the crystal's structure and ground state.", "The crystal's relaxation began in space group P-3m1 with 14 atoms in the primitive cell, and didn't keep that symmetry."]}, "run_times": {"this_property": ["HSE06 single point with band energies (28 atoms, 30 k-points, bands at 6 k-points, spin-polarised): 3.7 min on 16 vCPUs (Intel Xeon)."]}}